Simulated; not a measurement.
{"formula": "Sr2SnO4", "space_group": "I4/mmm", "property": "band gap under pressure", "method": {"name": "r²SCAN, from cells of slightly less and more volume with the shape and atoms relaxed, at 0 K", "program": "dft", "known_error": "In our tests of r²SCAN on nine mostly stiff crystals without moments, the gap's dE/d ln V was on average 1.0 eV from the measured one and its dE/dP 7 meV per GPa, though a soft crystal's error per GPa can be many times that."}, "notes": ["The slopes leave out spin–orbit coupling, which can change them.", "The remaining notes are on the crystal's structure and ground state.", "The gap in r²SCAN is typically 20 to 30% too narrow, by our tests."], "structure": {"cell": {"a": 4.057, "c": 12.623}, "sites": [["Sr", "4e", 0, 0, 0.3537], ["Sn", "2a", 0, 0, 0], ["O", "4c", 0, 0.5, 0], ["O", "4e", 0, 0, 0.1633]], "relaxed_in": "r²SCAN", "starting_structure": "a calculated one from the Materials Project"}, "values": {"gap_slope_with_pressure_meV_per_GPa": 73.3, "gap_slope_with_log_volume_eV": -9.23, "least_direct_gap_slope_with_log_volume_eV": -9.2, "hydrostatic_bulk_modulus_GPa": 126}, "measured": ["Measured: bulk modulus 122 GPa (powder, synchrotron XRD in a diamond anvil cell)."], "ground_state": {"method": "r²SCAN", "program": "dft", "energy_above_hull_meV_per_atom": 6, "band_gap_eV": 3.58, "band_gap_with_spin_orbit_eV": 3.58, "magnetic_order": "none"}, "notes_on_the_results": {"notes": ["With 2% less and more volume (steps of 0.02 in ln V), and the shape and atoms relaxed, the pressure changes by +2.64 and −2.40 GPa, which is a bulk modulus of 126 GPa. Each 1% of volume changes a by 0.36% and c by 0.27%.", "The r²SCAN gap changes by +188 meV when squeezed and by −181 meV when stretched, so dE/d ln V is −9.23 eV and dE/dP is 73.3 meV per GPa.", "The least direct gap changes by +187 meV when squeezed and by −181 meV when stretched, so its dE/d ln V is −9.20 eV and its dE/dP is 73.1 meV per GPa.", "The remaining notes are on the crystal's structure and ground state.", "The crystal lies 6 meV per atom above another structure of this formula, one from the Materials Project in space group P4_2/ncm."]}, "run_times": {"this_property": ["r²SCAN relaxation in a fixed cell, 5 runs (7 atoms, 400 k-points): from 10 s (1 step) to 31 s (5 steps) on 4 vCPUs (Intel Xeon), summing to 93 s.", "r²SCAN single point with band energies, 3 runs (7 atoms, 100 k-points, bands at 39 k-points): 4 to 5 s each on 4 vCPUs (Intel Xeon), summing to 14 s.", "Together these used 7.1 vCPU-minutes."]}}